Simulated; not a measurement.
{"material": "rutile TiO₂ with 1 Al for Ti and 1 Ta for Ti in 8 formula units, in the lowest arrangement found, as a (110) film at −2% biaxial strain", "wanted": "its permittivity, soft modes and gap, as a capacitor's dielectric", "series": ["rutile TiO₂ with 1 Al for Ti and 1 M for Ti in 8 formula units, in the lowest arrangement found, as a (110) film at −2% biaxial strain: M changes", "rutile TiO₂ with 1 Al for Ti in 8 formula units, made neutral, in the lowest arrangement found, as a (110) film at −2% biaxial strain: what makes it neutral changes", "rutile TiO₂ with 1 Al for Ti and 1 Ta for Ti in 8 formula units, in the lowest arrangement found, as a (hkl) film at −2% biaxial strain: the film's plane changes", "rutile TiO₂ with 1 Al for Ti and 1 Ta for Ti in 8 formula units, in the lowest arrangement found, as a (110) film under biaxial strain: the strain changes"], "method": "Plane-wave PAW DFT in VASP 6.6.1 (a patched build, r10), at 0 K and without spin, in a neutral periodic cell, Ti₆AlTaO₁₆. It has a cutoff of 600 eV, mostly the GW potentials, a correction for Pulay stress, and 16 k-points, moved a quarter of a step off Γ. The learned potential PET-MAD relaxed all 4 distinct arrangements of the added and missing atoms, and the film keeps the stress-free cell's. It then searched for distortions from 33 shaken starts, and PBEsol relaxed its lowest 2 minima and went on from the lowest. As the cell repeats, its added Al and Ta atoms form endless rows of sites under 4.7 Å apart. Each functional relaxed the atoms and the lattice itself, and went on downhill wherever a vibration at Γ was unstable, alone or with a strain, whose stiffness was taken from the learned potential. So only distortions with this cell's period were tried. The film is a bulk cell with no surfaces, which can stretch and shear out of its plane. Its strain is counted from the stress-free cell's lattice in the same functional, with the shear that its dopants' order gives it, and is positive in tension. Force constants are by central differences: along all 69 directions in PBEsol, and along the soft and polar ones (9 in r²SCAN+rVV10 and 11 in the LDA) in the others, with PBEsol's between the rest. Optical permittivities and Born charges are by perturbation theory, which VASP doesn't have for meta-GGAs. So each permittivity that is labelled r²SCAN+rVV10 has that functional's structure and forces, but PBEsol's optical part and Born charges on that structure. For fields of 1 MV/cm, the atoms are relaxed at fixed strain under the field's forces on their zero-field Born charges, with the symmetry that the field leaves. Gaps are on a finer mesh through Γ. A hybrid's is for the r²SCAN+rVV10 structure, as PBEsol's gap there plus the hybrid's change from it on a coarse mesh. The dielectric-dependent hybrid is PBE0 with its share of exact exchange set to 1 over PBEsol's mean optical permittivity there.", "definitions": "Permittivities are relative and at fixed strain, for one domain with classical ions at 0 K, and have no part from moving walls, hopping defects or carriers. a, b and c are the conventional axes of the ideal rutile structure, as this cell deforms them. Where it shears them, values along a, b and c are along the three perpendicular directions that lie nearest to them. A mean is a third of the trace. A numerical range is for every force constant being 0.1 eV/Å² stiffer or softer, and a permittivity is given as over a value where a direction that carries a dipole is too flat to resolve. The permittivity between two fields is the change in electric displacement over the change in field, each applied to the relaxed cell. An axis's soft mode is the lowest transverse vibration that gives at least a tenth of the ions' permittivity along it, or else the one that gives most. Where several give about a tenth, a slight change in the forces can change which that is. Even with no strain, a film's plane can split equal vibrations, and so their share. A negative frequency is an imaginary one. A polar distortion is one that allows a polarisation which the ions on their ideal sites wouldn't, and may be only a dopant's off-centring. Shifts are from the nearest ideal sites, less the anions' mean shift. Their polarisation has no part from the electrons, and includes that of the atoms that move around a dopant or vacancy, which isn't ferroelectricity. Space groups hold within 0.012 Å, and coordinations are Hoppe's effective ones. A cell's framework is the bonds of the cations on Ti's sites, up to 1.3 times each one's mean length. The cell counts as its phase while it keeps most of the ideal framework's bonds, gains few others, and keeps roughly its shape, so it may be tilted, distorted, or rebuilt around a dopant.", "known_errors": ["Against measurements, where the first method is judged by marks that were set beforehand. In these checks alone, a cell with any polar distortion counts as having a 1/ε of 0, since none of the measured crystals is ferroelectric.", "1/ε of rutile, anatase, SnO₂ and GeO₂ at room temperature, in r²SCAN+rVV10, PBEsol and the LDA: 7 values are off by a mean 27%, 31% and 21%, or with signs −23%, −31% and −19% (mark 20%). That misses.", "1/ε of rutile, titanates and BaZrO₃ under 50 K, in r²SCAN+rVV10, PBEsol and the LDA: 6 values are off by a mean 32%, 49% and 31%, or with signs −27%, −49% and −2.7% (mark 20%). That misses.", "1/ε between undoped oxides or their axes, in r²SCAN+rVV10, PBEsol and the LDA: 20 changes are off by 23%, 24% and 26% of their mean size (mark 50%); the sign is right in 20, 20 and 20 of 20 (mark 80%). That passes. Scored again afterwards, with each polar cell's own permittivity: 20 changes are off by 24%, 26% and 26% of their mean size; the sign is right in 20, 19 and 20 of 20.", "1/ε with doping or alloying, in rutile, perovskites and MgO, where Al in rutile has only a sign, in r²SCAN+rVV10, PBEsol and the LDA: 7 changes are off by 132%, 122% and 136% of their mean size (mark 50%); the sign is right in 8, 5 and 7 of 10 (mark 80%). That misses. Scored again afterwards, with each polar cell's own permittivity: 7 changes are off by 62%, 72% and 63% of their mean size; the sign is right in 8, 6 and 7 of 10.", "Anatase's soft mode under strain, with no measurement on strained rutile, in r²SCAN+rVV10, PBEsol and the LDA: 3 changes are off by 113%, 121% and 62% of their mean size (mark 50%); the sign is right in 3, 3 and 3 of 3 (mark 100%). That misses.", "SrTiO₃'s permittivity between ±1 MV/cm at room temperature, from a fit that is probably extrapolated, and which of two directions in rutile a field lowers more, in r²SCAN+rVV10, PBEsol and the LDA: 1 value is off by 39%, 54% and 17%, or with signs 39%, 54% and 17% (mark 30%); the sign is right in 1, 1 and 1 of 1 (mark 100%). That misses.", "Undoped oxides' soft modes at room temperature, in r²SCAN+rVV10, PBEsol and the LDA: 11 values are off by a mean 17%, 27% and 15%, or with signs −14%, −27% and −9% (mark 15%). That misses.", "Lattice constants from rutile to RuO₂, IrO₂ and SnO₂, in r²SCAN+rVV10, PBEsol and the LDA: 6 changes are off by 10%, 17% and 16% of their mean size (mark 20%); the sign is right in 6, 6 and 6 of 6 (mark 100%). That passes.", "Undoped oxides' lattice constants at room temperature, in r²SCAN+rVV10, PBEsol and the LDA: 12 values are off by a mean 0.2%, 0.3% and 1.2%, or with signs −0.2%, −0.3% and −1.2% (mark 0.5%). That passes.", "Undoped oxides' optical permittivity, which for the first method is PBEsol's on its structure, in r²SCAN+rVV10, PBEsol and the LDA: 7 values are off by a mean 15%, 16% and 15%, or with signs 15%, 16% and 15% (mark 10%). That misses.", "Undoped oxides' gaps, mostly optical ones, in HSE06, the dielectric-dependent hybrid, r²SCAN+rVV10, PBEsol and the LDA: 18 values are off by a mean 8%, 6%, 29%, 42% and 40%, or with signs −2.6%, 3.0%, −29%, −42% and −40% (mark 10%); 11 changes are off by 38%, 20%, 38%, 48% and 43% of their mean size (mark 50%); the sign is right in 10, 11, 10, 9 and 10 of 11 (mark 80%). That passes.", "Undoped rutile TiO₂ is much too soft here. Its permittivity in r²SCAN+rVV10 is about 270 along a and 440 along c, against a measured 90 and 167 at room temperature, and 115 and 251 at 4 K (Samara and Peercy). So it probably turns polar too readily with strain or dopants. In PBEsol even the stress-free crystal distorts, by its vibration at (½, ½, ¼), which the real one doesn't.", "A ferroelectric cell's permittivity is that of one frozen domain. So a dopant or strain that makes it more polar can lower it here, and yet raise it at room temperature, by bringing the Curie point nearer. No such permittivity has a check against measurements.", "A finer k-mesh moved a soft mode's force constant by up to 0.1 eV/Å² in rutile, anatase and SrTiO₃, which is about 3% of a permittivity of 100, and 30% of one of 1,000. Equivalent axes can differ by as much. Four cases were repeated whole on finer meshes, which moved their gaps by under 1%.", "In the first 63 repeats in Quantum ESPRESSO, with other potentials, PBEsol's 1/ε differed by a median 3%. Soft crystals differed more: KTaO₃'s permittivity was about 330 here and 2,500 there, and BaO's 109 and 75.", "A doped cell is one arrangement, and not an average over them. So the arrangement, and the cell's shape, can decide the sign of a change, and of a trend with the share.", "The learned potential slightly favours polar forms. Of the first 135 cells that were searched again from another seed, two ended lower, by 1 and 4 meV per formula unit. "], "doubts": ["Some of these results are doubtful; see the notes after them."], "static_permittivity_normal_to_the_film": {"r²SCAN+rVV10": 102, "PBEsol": 92.5, "LDA": 94.4}, "static_permittivity_along_a_b_c": {"r²SCAN+rVV10": [69.4, 69.4, 53.5], "PBEsol": [65.8, 65.8, 57.9], "LDA": [66.1, 66.1, 54.4]}, "mean_static_permittivity": {"r²SCAN+rVV10": 64.1, "PBEsol": 63.1, "LDA": 62.2}, "principal_static_permittivities": {"r²SCAN+rVV10": [36.5, 52.2, 104], "PBEsol": [39.0, 56.0, 94.5], "LDA": [37.7, 53.4, 95.5]}, "optical_permittivity_along_a_b_c": {"PBEsol on the r²SCAN+rVV10 structure": [6.24, 6.24, 7.28], "PBEsol": [6.16, 6.16, 7.24], "LDA": [6.33, 6.33, 7.35]}, "normal to the film": {"static_permittivity's_numerical_range": {"r²SCAN+rVV10": [94.9, 112], "PBEsol": [86.3, 101], "LDA": [89.4, 101]}, "permittivity_between_fields_of_±1_MV_per_cm": {"r²SCAN+rVV10": 103, "PBEsol": 95.6, "LDA": 101}, "polarisation_gained_in_each_field_uC_per_cm2": {"r²SCAN+rVV10": [8.43, 9.58], "PBEsol": [7.85, 8.91], "LDA": [7.98, 9.78]}, "energy_stored_in_each_field_J_per_cm3": {"r²SCAN+rVV10": [4.09, 4.9], "PBEsol": [3.89, 4.59], "LDA": [3.97, 5.21]}}, "soft_mode_along_a_b_c_per_cm": {"r²SCAN+rVV10": [58, 58, 228], "PBEsol": [60, 60, 216], "LDA": [61, 61, 225]}, "its_share_of_the_ions'_permittivity": {"r²SCAN+rVV10": [0.28, 0.28, 0.24], "PBEsol": [0.26, 0.26, 0.32], "LDA": [0.13, 0.13, 0.23]}, "the_cell's_lowest_and_highest_optical_vibration_per_cm": {"PBEsol": [60, 873]}, "gap_eV": {"r²SCAN+rVV10": 2.41, "PBEsol": 2.03, "LDA": 1.98, "HSE06": 3.62, "dielectric-dependent hybrid": 3.44}, "dielectric-dependent_hybrid's_share_of_exact_exchange": 0.152, "space_group": {"r²SCAN+rVV10": "Cm, with a polar distortion", "PBEsol": "Cm, with a polar distortion", "LDA": "Cm, with a polar distortion"}, "a_b_c_A": {"r²SCAN+rVV10": [4.562, 4.562, 2.898], "PBEsol": [4.575, 4.575, 2.89], "LDA": [4.531, 4.531, 2.87]}, "angles_deg": {"r²SCAN+rVV10": [90.0, 90.0, 88.5], "PBEsol": [90.0, 90.0, 88.4], "LDA": [90.0, 90.0, 88.5]}, "volume_per_formula_unit_A3": {"r²SCAN+rVV10": 30.14, "PBEsol": 30.24, "LDA": 29.46}, "mean_polar_shift_of_Ti_along_a_b_c_A": {"r²SCAN+rVV10": [-0.024, -0.024, -0.024], "PBEsol": [-0.024, -0.024, -0.025], "LDA": [-0.022, -0.022, -0.025]}, "polarisation_of_the_ions'_shifts_by_formal_charges_uC_per_cm2": {"r²SCAN+rVV10": 4.6, "PBEsol": 4.7, "LDA": 4.9}, "as_a_film": {"normal_along_a_b_c": [0.71, 0.71, 0.0], "mean_stress_in_the_plane_GPa": {"r²SCAN+rVV10": -12.7, "PBEsol": -11.9, "LDA": -13.0}, "energy_over_the_stress-free_cell_meV_per_formula_unit": {"r²SCAN+rVV10": 48.0, "PBEsol": 45.2, "LDA": 47.7}}, "what_explains_them_in_r²SCAN+rVV10": {"by_element": {"Ti": {"mean_bond_A": 1.923, "shortest_bond_A": 1.794, "coordination": 5.7, "largest_shift_A": 0.23, "mean_PBEsol_born_charge_along_a_b_c_e": [5.73, 5.73, 6.79]}, "Al": {"mean_bond_A": 1.897, "shortest_bond_A": 1.879, "coordination": 6.0, "largest_shift_A": 0.01, "mean_PBEsol_born_charge_along_a_b_c_e": [3.6, 3.6, 4.11]}, "Ta": {"mean_bond_A": 1.956, "shortest_bond_A": 1.917, "coordination": 5.9, "largest_shift_A": 0.1, "mean_PBEsol_born_charge_along_a_b_c_e": [6.82, 6.82, 8.59]}, "O": {"largest_shift_A": 0.07, "mean_PBEsol_born_charge_along_a_b_c_e": [-2.8, -2.8, -3.34]}}, "framework's_bonds": {"ideal": 48, "lost": 0, "new": 0}, "valence_edge": {"over_the_mean_potential_at_the_oxygen_cores_eV": 122.79, "elements'_shares": {"O": 0.98}}, "conduction_edge": {"over_the_mean_potential_at_the_oxygen_cores_eV": 125.19, "elements'_shares": {"Ti": 0.84, "O": 0.08, "Ta": 0.07}}}, "changes": {"from": "rutile TiO₂ with 1 Al for Ti and 1 Ta for Ti in 8 formula units, in the lowest arrangement found, as a (110) film at 0% biaxial strain", "1000 over the static permittivity normal to the film": {"r²SCAN+rVV10": 2.8, "PBEsol": 3.8, "LDA": 3.6, "methods_agree_on_the_sign": "yes"}, "1000 over the mean static permittivity": {"r²SCAN+rVV10": 6.2, "PBEsol": 7.4, "LDA": 6.6, "methods_agree_on_the_sign": "yes"}, "the permittivity between fields of ±1 MV/cm normal to the film": {"r²SCAN+rVV10": -100.0, "PBEsol": -63.4, "LDA": -86.0, "methods_agree_on_the_sign": "yes"}, "the gap, in eV": {"r²SCAN+rVV10": 0.06, "PBEsol": 0.04, "LDA": 0.04, "HSE06": 0.06, "dielectric-dependent hybrid": 0.11, "methods_agree_on_the_sign": "yes"}}, "r²SCAN+rVV10_structure": {"cell_A": [[4.622, 4.622, 0.004], [4.501, -4.501, 0.0], [-4.561, -0.06, -5.798]], "fractional_positions": {"Ti": "0.3998 0.8748 0.7495; 0.8523 0.3828 0.7657; 0.2304 0.2473 0.4945; 0.6289 0.1271 0.2543; 0.0282 0.0080 0.0160; 0.4670 0.4941 0.9881", "Al": "0.1270 0.6253 0.2506", "Ta": "0.7664 0.7500 0.4999", "O": "0.3729 0.1766 0.7469; 0.3729 0.5703 0.7469; 0.0556 0.7459 0.4918; 0.4450 0.7460 0.4920; 0.1277 0.3261 0.2506; 0.1277 0.9245 0.2506; 0.1941 0.5026 0.0051; 0.8779 0.0750 0.7538; 0.8779 0.6788 0.7538; 0.5524 0.2495 0.4990; 0.9442 0.2496 0.4992; 0.6198 0.4231 0.2433; 0.3049 0.9974 0.9948; 0.7001 0.9998 0.9996; 0.6198 0.8202 0.2433; 0.8072 0.5053 0.0107"}}, "notes_on_the_results": {"doubts": ["The dopants have one of several orientations to the film, the same at every strain. In the stress-free cell, PBEsol's permittivity is 145 normal to this plane, and 105 to 145 over the planes that are equivalent without dopants or distortions.", "In r²SCAN+rVV10, PBEsol and the LDA the cell is polar, so its permittivity may be a frozen ferroelectric's, and far from that at room temperature."]}, "run_times": ["a search with the learned potential PET-MAD, 2 runs (24 atoms): 76 to 122 s each on 16 vCPUs (AMD EPYC).", "PBEsol relaxation in VASP, 7 runs (24 atoms): 283 to 1,004 s each on 16 vCPUs (AMD EPYC, Intel Xeon).", "PBEsol forces on displaced atoms in VASP, 16 runs (24 atoms): 616 to 1,168 s each on 16 vCPUs (AMD EPYC, Intel Xeon).", "r²SCAN+rVV10 relaxation in VASP, 2 runs (24 atoms): 976 to 1,115 s each on 16 vCPUs (AMD EPYC, Intel Xeon).", "PBEsol permittivity and Born charges by perturbation theory in VASP, 3 runs (24 atoms): 720 to 1,003 s each on 16 vCPUs (AMD EPYC, Intel Xeon).", "r²SCAN+rVV10 forces on displaced atoms in VASP, 9 runs (24 atoms): 366 to 919 s each on 16 vCPUs (AMD EPYC, Intel Xeon).", "r²SCAN+rVV10 relaxation under constant forces in VASP, 3 runs (24 atoms): 1,155 to 1,413 s each on 16 vCPUs (AMD EPYC, Intel Xeon).", "r²SCAN+rVV10 levels on a fine mesh in VASP (24 atoms): 572 s on 16 vCPUs (AMD EPYC).", "PBEsol relaxation under constant forces in VASP, 2 runs (24 atoms): 276 to 457 s each on 16 vCPUs (AMD EPYC, Intel Xeon).", "PBEsol levels on a fine mesh in VASP, 3 runs (24 atoms): 159 to 244 s each on 16 vCPUs (AMD EPYC, Intel Xeon).", "LDA relaxation in VASP, 2 runs (24 atoms): 345 to 485 s each on 16 vCPUs (AMD EPYC).", "LDA forces on displaced atoms in VASP, 5 runs (24 atoms): 232 to 753 s each on 16 vCPUs (AMD EPYC, Intel Xeon).", "LDA permittivity and Born charges by perturbation theory in VASP (24 atoms): 708 s on 16 vCPUs (AMD EPYC).", "LDA relaxation under constant forces in VASP, 2 runs (24 atoms): 210 to 432 s each on 16 vCPUs (AMD EPYC, Intel Xeon).", "LDA levels on a fine mesh in VASP (24 atoms): 228 s on 16 vCPUs (AMD EPYC).", "HSE06 single point in VASP, 2 runs (24 atoms): 856 to 2,232 s each on 32 vCPUs (AMD EPYC).", "dielectric-dependent hybrid single point in VASP (24 atoms): 751 s on 32 vCPUs (AMD EPYC)."]}